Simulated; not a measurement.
{"series": "Ions by the loss of X from Ga(PH3)X, in the gas", "what_changes": "the ligand X", "about": "These values are gathered from the members' own records, and the series may have further members that aren't given here. A pair of members is compared in the methods that have both. The methods disagree on it if two put it in opposite orders, each by more than any stated margin, and it's otherwise too close to tell if one is within that margin. Signs are counted likewise. A percentage is null where the mean size is within the margin. Agreement between methods doesn't show that they're right.", "quantities": [{"quantity": "the threshold at 0 K of dissociative attachment, with the electron on what is lost, in eV"}, {"quantity": "the threshold at 0 K of dissociative ionisation, in eV", "methods_and_checks": ["A threshold is the least energy that an electron has to bring for the parts at rest, with no barrier or resonance calculated, and a negative one means that the step gives out energy. Single points in PySCF, in a triple-zeta basis with diffuse functions (quadruple zeta for CCSD(T)), on ωB97X-D3(BJ) structures, with a shared spin–orbit shift and, unless the value is vertical, zero-point energy. A member may never have been made. Each ion has the lowest form that any start reached. Other isomers weren't searched for, and may lie lower. The check that follows covers only the members that are marked as within it. On 16 measured thresholds of dissociative ionisation (of halomethanes, three hydrides and three carbonyls), ωB97M-V is off by a mean of 0.25 eV (2.1%), which passes the limit of 3% that was set beforehand, as do its trends."], "members": [{"member": "e⁻ + GaH(PH3) → Ga(PH3)⁺ + H + 2 e⁻ (X = H)", "ωB97M-V": 8.14, "PBE0-D3(BJ)": 8.08, "r²SCAN-D4": 8.26, "B2GP-PLYP-D3(BJ)": 8.01, "CCSD(T)": 8.17}, {"member": "e⁻ + GaMe(PH3) → Ga(PH3)⁺ + CH3 + 2 e⁻ (X = Me)", "ωB97M-V": 7.92, "PBE0-D3(BJ)": 7.85, "r²SCAN-D4": 7.84, "B2GP-PLYP-D3(BJ)": 7.82, "CCSD(T)": 7.95}, {"member": "e⁻ + GaCl(PH3) → Ga(PH3)⁺ + Cl + 2 e⁻ (X = Cl)", "ωB97M-V": 10.02, "PBE0-D3(BJ)": 10.0, "r²SCAN-D4": 10.16, "B2GP-PLYP-D3(BJ)": 9.96, "CCSD(T)": 10.01}], "agreement": {"margin": 0.05, "all methods": {"on_each_member's_sign": {"agree": 3, "disagree": 0}, "on_each_pair's_order": {"agree": 3, "disagree": 0}}, "PBE0-D3(BJ) against ωB97M-V": {"on_each_member's_sign": {"agree": 3, "disagree": 0}, "on_each_pair's_order": {"agree": 3, "disagree": 0}, "mean_difference": -0.05, "mean_absolute_difference_as_percent_of_the_mean_size": 0.6}, "r²SCAN-D4 against ωB97M-V": {"on_each_member's_sign": {"agree": 3, "disagree": 0}, "on_each_pair's_order": {"agree": 3, "disagree": 0}, "mean_difference": 0.06, "mean_absolute_difference_as_percent_of_the_mean_size": 1.3, "mean_absolute_difference_in_changes_between_members_as_percent_of_their_mean_size": 10.5}, "B2GP-PLYP-D3(BJ) against ωB97M-V": {"on_each_member's_sign": {"agree": 3, "disagree": 0}, "on_each_pair's_order": {"agree": 3, "disagree": 0}, "mean_difference": -0.0967, "mean_absolute_difference_as_percent_of_the_mean_size": 1.1, "mean_absolute_difference_in_changes_between_members_as_percent_of_their_mean_size": 3.3}, "CCSD(T) against ωB97M-V": {"on_each_member's_sign": {"agree": 3, "disagree": 0}, "on_each_pair's_order": {"agree": 3, "disagree": 0}, "mean_difference": 0.0167, "mean_absolute_difference_as_percent_of_the_mean_size": 0.3, "mean_absolute_difference_in_changes_between_members_as_percent_of_their_mean_size": 1.9}}}, {"quantity": "the threshold at 0 K of dissociative attachment, with the electron on what remains, in eV"}]}